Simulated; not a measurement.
{"formula": "CaMg6ZnO8", "space_group": "P4/mmm", "property": "electric field gradients and quadrupole couplings", "method": {"name": "r²SCAN", "program": "dft", "known_error": "In our tests on 74 crystals, 83 quadrupole couplings of various elements lay typically 10% from the measured ones, and within 25% four times in five, though small ones can be far off."}, "notes": ["The gradients are for atoms at rest. Vzz is the tensor's principal value of largest size. A coupling is the size of eQVzz/h, for the isotope's tabulated quadrupole moment Q (Stone, IAEA, INDC(NDS)-0833, 2021). A site's number counts its element's sites in the structure's order.", "The remaining notes are on the crystal's structure and ground state.", "The gap in r²SCAN is typically 20 to 30% too narrow, by our tests."], "structure": {"cell": {"a": 4.339, "c": 8.529}, "sites": [["Ca", "1a", 0, 0, 0], ["Mg", "1c", 0.5, 0.5, 0], ["Mg", "1d", 0.5, 0.5, 0.5], ["Mg", "4i", 0, 0.5, 0.2573], ["Zn", "1b", 0, 0, 0.5], ["O", "2e", 0, 0.5, 0.5], ["O", "2f", 0, 0.5, 0], ["O", "2g", 0, 0, 0.2635], ["O", "2h", 0.5, 0.5, 0.251]], "relaxed_in": "r²SCAN", "starting_structure": "a calculated one from the Alexandria database"}, "values": {"sites": {"Ca": {"Vzz_1e21_V_per_m2": 3.62, "asymmetry": 0.0, "isotope": "43Ca", "quadrupole_coupling_size_MHz": 3.57, "highest_NQR_line_MHz": 0.764}, "Mg1": {"Vzz_1e21_V_per_m2": -0.26, "asymmetry": 0.0, "isotope": "25Mg", "quadrupole_coupling_size_MHz": 1.24, "highest_NQR_line_MHz": 0.372}, "Mg2": {"Vzz_1e21_V_per_m2": -0.49, "asymmetry": 0.0, "isotope": "25Mg", "quadrupole_coupling_size_MHz": 2.37, "highest_NQR_line_MHz": 0.71}, "Mg3": {"Vzz_1e21_V_per_m2": -0.52, "asymmetry": 0.12, "isotope": "25Mg", "quadrupole_coupling_size_MHz": 2.48, "highest_NQR_line_MHz": 0.742}, "Zn": {"Vzz_1e21_V_per_m2": -5.68, "asymmetry": 0.0, "Vzz_axis": "along c (towards a neighbouring O)", "isotope": "67Zn", "quadrupole_coupling_size_MHz": 16.8, "highest_NQR_line_MHz": 5.03}, "O1": {"Vzz_1e21_V_per_m2": 2.2, "asymmetry": 0.51, "isotope": "17O", "quadrupole_coupling_size_MHz": 1.36, "highest_NQR_line_MHz": 0.39}, "O2": {"Vzz_1e21_V_per_m2": -5.89, "asymmetry": 0.11, "isotope": "17O", "quadrupole_coupling_size_MHz": 3.64, "highest_NQR_line_MHz": 1.09}, "O3": {"Vzz_1e21_V_per_m2": -0.23, "asymmetry": 0.0, "isotope": "17O", "quadrupole_coupling_size_MHz": 0.14, "highest_NQR_line_MHz": 0.042}, "O4": {"Vzz_1e21_V_per_m2": -0.29, "asymmetry": 0.0, "isotope": "17O", "quadrupole_coupling_size_MHz": 0.177, "highest_NQR_line_MHz": 0.053}}}, "ground_state": {"method": "r²SCAN", "program": "dft", "energy_above_hull_meV_per_atom": 88, "magnetic_order": "none"}, "run_times": {"this_property": ["r²SCAN single point with electric field gradients (16 atoms, 216 k-points): 5 s on 4 vCPUs (AMD EPYC)."]}}